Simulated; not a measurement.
{"formula": "Mn2CrO6", "space_group": "P-31m", "property": "magnetocrystalline anisotropy and orbital moments", "method": {"name": "r²SCAN with spin–orbit coupling, by second variation with a local stand-in for r²SCAN's exchange–correlation kernel in the spins' response", "program": "dft", "known_error": "On 20 ferromagnetic metals in our tests, given their measured structures and orders, it had the measured easy direction for 15 and the anisotropy constant within a factor of two for 10, but another order can reverse its sign."}, "notes": ["These values belong to the calculated collinear order, which may well not be the real one, and another order would have others.", "The finest k-mesh has 4,608 points, with 58 empty bands and a smearing of 0.1 eV.", "The remaining notes are on the crystal's structure and ground state.", "r²SCAN+U can choose the wrong magnetic order, or give one to a crystal that really has none."], "caution": "The crystal's structure or ground state is in some doubt; see the notes after the results.", "values": {"anisotropy_constant_MJ_per_m3": null}, "structure": {"cell": {"a": 4.772, "c": 4.212}, "sites": [["Mn", "2c", "1/3", "2/3", 0], ["Cr", "1b", 0, 0, 0.5], ["O", "6k", 0.3379, 0, 0.2424]], "relaxed_in": "r²SCAN+U (U = 1.7 eV on Mn and 1 eV on Cr)", "starting_structure": "a calculated one from the Open Quantum Materials Database"}, "ground_state": {"method": "r²SCAN+U", "program": "dft", "energy_above_hull_meV_per_atom": 63, "magnetic_order": "ferrimagnetic", "kind_of_order_is_decided_in_this_method": false}, "notes_on_the_results": {"notes": ["None of the figures below is given as a value, since it is an oxide or a halide that comes out as a metal, which is often false and then spoils the anisotropy.", "Spin–orbit coupling is added to the collinear state by second variation. In r²SCAN the spin moments within atomic spheres are Mn 2.47 and −2.29; Cr 1.97; O −0.09 μB. This calculation leaves out the U, so its moments and gap differ from the ground state's. The net spin moment gives μ₀M = 0.28 T. The magnetic atoms are taken to be those of Mn and Cr.", "The easy axis comes out as c. Spins at right angles to it, along [1 −1 0], cost 0.0105 meV per magnetic atom more, so K = 0.060 MJ/m³, to within about 0.012 from the k-points and their smearing.", "Orbital moments within atomic spheres, in second variation, with the spins along c and then along [1 −1 0], and positive where parallel to the atom's spin: Mn −0.015 and −0.014; Cr −0.027 and −0.034 μB.", "In the calculated order, spins are opposed in all of the Mn–Mn pairs at 2.76 Å and in half of the Cr–Mn pairs at 3.47 Å. The real crystal's pattern can be another.", "The remaining notes are on the crystal's structure and ground state.", "The magnetic order is undecided, since the lowest states are too close to rank with confidence.", "The Cr ions lie on a symmetry axis and, by a rough count from the net moment, may have their d level partly filled, and no run started from a Jahn–Teller distortion that alternates from ion to ion. So r²SCAN+U could have missed a gap that needs such a distortion, or an order of the orbitals or charges.", "The crystal comes out as a metal with its U, which suits insulators: a U favours moments, and an order of charges or orbitals that would open a gap can be missed."]}, "run_times": {"this_property": ["r²SCAN single point with force-theorem magnetic anisotropy (9 atoms, 576 k-points, spin-polarised): 79 s on 4 vCPUs (Intel Xeon).", "r²SCAN single point with force-theorem magnetic anisotropy (9 atoms, 576 k-points, 4,608-point k-mesh for the non-self-consistent bands, spin-polarised): 69 s on 16 vCPUs (AMD EPYC).", "pymatgen, Ewald sums of magnetic dipoles: 1 s on 4 vCPUs (Intel Xeon).", "Together these used 24 vCPU-minutes."]}}